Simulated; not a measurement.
{"formula": "LiPdGaF6", "space_group": "P-31c", "property": "band gap and magnetic moments under pressure", "method": {"name": "r²SCAN, from cells of slightly less and more volume with the shape and atoms relaxed, at 0 K", "program": "dft", "known_error": "In our tests of r²SCAN on nine mostly stiff crystals without moments, the gap's dE/d ln V was on average 1.0 eV from the measured one and its dE/dP 7 meV per GPa, though a soft crystal's error per GPa can be many times that, and those tests say nothing of a magnet's slopes."}, "notes": ["The remaining notes are on the crystal's structure and ground state.", "r²SCAN can choose the wrong magnetic order, or give one to a crystal that really has none."], "caution": "Some of these results are doubtful; see the notes after them.", "structure": {"cell": {"a": 5.056, "c": 9.228}, "sites": [["Li", "2c", "1/3", "2/3", 0.25], ["Pd", "2b", 0, 0, 0], ["Ga", "2d", "2/3", "1/3", 0.25], ["F", "12i", 0.0149, 0.3622, 0.6364]], "relaxed_in": "r²SCAN", "starting_structure": "a calculated one from the Materials Project"}, "values": {"gap_slope_with_pressure_meV_per_GPa": 7.2, "gap_slope_with_log_volume_eV": -0.62, "least_direct_gap_slope_with_log_volume_eV": -0.55, "log_moment_slope_with_log_volume": -0.01, "hydrostatic_bulk_modulus_GPa": 85.7}, "ground_state": {"method": "r²SCAN", "program": "dft", "energy_above_hull_meV_per_atom": 0, "band_gap_eV": 2.57, "magnetic_order": "antiferromagnetic"}, "notes_on_the_results": {"notes": ["With 2% less and more volume (steps of 0.02 in ln V), and the shape and atoms relaxed, in the same magnetic order, the pressure changes by +1.78 and −1.64 GPa, which is a bulk modulus of 85.7 GPa. Each 1% of volume changes a by 0.30% and c by 0.39%.", "The r²SCAN gap changes by +11 meV when squeezed and by −14 meV when stretched, so dE/d ln V is −0.62 eV and dE/dP is 7.2 meV per GPa.", "The least direct gap changes by +10 meV when squeezed and by −12 meV when stretched, so its dE/d ln V is −0.55 eV and its dE/dP is 6.4 meV per GPa.", "The integral of the spin density's size, which is 0.23 μB per atom, changes by +0.01% when squeezed and by −0.01% when stretched, so d ln m/d ln V is −0.01.", "A slope of under 1 eV in the volume is within the method's error, so even its sign is unsure.", "The remaining notes are on the crystal's structure and ground state.", "Without a U, the gap in r²SCAN of a compound with moments on an open d shell can be several times too narrow."]}, "run_times": {"this_property": ["r²SCAN relaxation in a fixed cell, 5 runs (18 atoms, 256 k-points, spin-polarised): from 16 s (2 steps) to 33 s (4 steps) on 16 vCPUs (AMD EPYC), summing to 1.7 min.", "r²SCAN single point with band energies, 3 runs (18 atoms, 256 k-points, bands at 31 k-points, spin-polarised): 9 to 17 s each on 16 vCPUs (AMD EPYC), summing to 42 s.", "Together these used 38 vCPU-minutes."]}}